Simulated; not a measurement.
{"formula": "Li2TaNbO6", "space_group": "P4mm", "property": "Seebeck coefficient against doping and temperature", "of": {"carriers": "holes"}, "method": {"name": "Boltzmann equation at a constant relaxation time, on r²SCAN's bands with spin–orbit coupling", "program": "The DFT code and BoltzTraP2 26.3.1"}, "notes": ["BoltzTraP2 interpolated the bands from 265 k-points that symmetry leaves distinct, and misses further points near the edges by about 1 meV.", "Each mass is that of one parabolic band with as many holes and the same conductivity or Seebeck coefficient.", "The values without an axis are for grains of all orientations side by side.", "While one sign of carrier conducts, the coefficient depends on how the relaxation time changes with energy, and not on its length. The second set of values has scattering in proportion to the density of states, which in doped crystals missed measurements by more, nearly always falling short, and sometimes had the wrong sign.", "Doping only moves the Fermi level in the static crystal's bands, which is crude at 10²¹ per cm³. Phonon drag and polarons are left out, and whether the crystal can be so doped or so heated isn't calculated.", "The remaining notes are on the crystal's structure and ground state.", "The gap in r²SCAN is typically 20 to 30% too narrow, by our tests."], "caution": "Some of these results are doubtful; see the notes after them.", "structure": {"cell": {"a": 5.526, "c": 4.07}, "sites": [["Li", "2c", 0.5, 0, 0], ["Ta", "1a", 0, 0, 0.2643], ["Nb", "1b", 0.5, 0.5, 0.2705], ["O", "1a", 0, 0, 0.7101], ["O", "1b", 0.5, 0.5, 0.7084], ["O", "4d", 0.25, 0.25, 0.1854]], "relaxed_in": "r²SCAN", "starting_structure": "a calculated one from the Alexandria database"}, "values": {"net_doping_per_cm3": [1e+18, 1e+19, 1e+20, 1e+21], "seebeck_coefficient_microvolt_per_K": {"300 K": [725, 527, 328, 133], "600 K": [785, 586, 388, 191], "900 K": [819, 621, 423, 225]}, "seebeck_coefficient_with_scattering_by_density_of_states_microvolt_per_K": {"300 K": [717, 519, 322, 130], "600 K": [778, 580, 381, 184], "900 K": [808, 610, 411, 212]}, "seebeck_coefficient_by_axis_microvolt_per_K": {"a": {"300 K": [726, 528, 330, 134], "600 K": [786, 587, 389, 191], "900 K": [820, 622, 424, 226]}, "c": {"300 K": [724, 525, 327, 133], "600 K": [784, 586, 388, 190], "900 K": [819, 620, 422, 224]}}, "conductivity_over_relaxation_time_1e18_per_ohm_m_s": {"300 K": [0.016, 0.16, 1.6, 16], "600 K": [0.016, 0.16, 1.6, 15], "900 K": [0.015, 0.15, 1.5, 15]}, "conductivity_over_relaxation_time_by_axis_1e18_per_ohm_m_s": {"a": {"300 K": [0.011, 0.11, 1.1, 11], "600 K": [0.011, 0.11, 1.1, 11], "900 K": [0.01, 0.1, 1.0, 10]}, "c": {"300 K": [0.027, 0.27, 2.7, 26], "600 K": [0.026, 0.26, 2.6, 25], "900 K": [0.025, 0.25, 2.5, 24]}}, "fermi_level_below_the_valence_band_top_eV": {"300 K": [-0.16, -0.1, -0.04, 0.04], "600 K": [-0.37, -0.25, -0.13, 0.01], "900 K": [-0.58, -0.4, -0.22, -0.03]}, "conductivity_mass_in_electron_masses": {"300 K": [1.8, 1.8, 1.8, 1.8], "600 K": [1.8, 1.8, 1.8, 1.8], "900 K": [1.9, 1.9, 1.9, 1.9]}, "seebeck_mass_in_electron_masses": {"300 K": [6.0, 6.0, 5.9, 5.2], "600 K": [4.8, 4.8, 4.7, 4.4], "900 K": [4.2, 4.2, 4.1, 4.0]}, "highest_power_factor_over_relaxation_time_1e10_W_per_m_K2_s": {"300 K": 29, "600 K": 56, "900 K": 75}, "doping_at_that_power_factor_per_cm3": {"300 K": 7e+20, "600 K": 1e+21, "900 K": 1e+21}, "seebeck_coefficient_at_that_power_factor_microvolt_per_K": {"300 K": 168, "600 K": 191, "900 K": 225}, "gap_of_these_bands_eV": 2.55}, "ground_state": {"method": "r²SCAN", "program": "dft", "energy_above_hull_meV_per_atom": 91, "magnetic_order": "none"}, "notes_on_the_results": {"notes": ["The bands have a gap of 2.55 eV, against a gap of 2.55 eV without spin–orbit coupling.", "Within 0.3 eV of their top, the valence bands have maxima at Z (one valley, shared by 2 bands) and at A (one valley). Valleys with a barrier of under 15 meV between them count as one.", "The highest power factor is sought among the dopings of 10¹⁷ to 10²¹ per cm³ that give the coefficient the carriers' own sign, and leave the Fermi level within 0.5 eV of the gap. At 600 and 900 K it is still rising at one of those limits."], "on_the_method": {"known_error": "In our only tests with gaps over 1 eV in r²SCAN, on three oxides and TiCoSb, whose gaps reach 2.2 eV, it fell short of all 14 measured coefficients, typically by a third."}}, "run_times": {"this_property": ["r²SCAN+SOC single point with band energies, 3 runs (10 atoms, 72 k-points): from 12 s (bands at 42 k-points) to 26 s (bands at 138 k-points) on 16 vCPUs (AMD EPYC), summing to 60 s.", "BoltzTraP2, band interpolation and Boltzmann transport (10 atoms, 12 bands, 265 irreducible k-points): 8 s on 4 vCPUs (Intel Xeon).", "BoltzTraP2, band interpolation and search for valleys (10 atoms, 12 bands, 265 irreducible k-points): 4 s on 4 vCPUs (Intel Xeon).", "Together these used 17 vCPU-minutes."]}}